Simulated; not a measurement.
{"formula": "Sr2MnRh4As3", "space_group": "P-4m2", "property": "magnetic moments under pressure", "method": {"name": "r²SCAN, from cells of slightly less and more volume with the shape and atoms relaxed, at 0 K", "program": "dft", "known_error": "In our tests of r²SCAN on three strongly magnetic metals, the net moment's fall with pressure was within 12% of the measured one in two of them, but three times too small in YFe₂, and in 29 crystals whose d ln m/d ln V was 1 or more, another meta-GGA found no magnetic order in half, and typically differed by a factor of two in the rest."}, "notes": ["The remaining notes are on the crystal's structure and ground state.", "r²SCAN can give a metal moments that are too large, or that the real one lacks, and can choose the wrong order."], "values": {"log_moment_slope_with_log_volume": 0.42, "hydrostatic_bulk_modulus_GPa": 119}, "structure": {"cell": {"a": 4.23, "c": 10.33}, "sites": [["Sr", "2g", 0, 0.5, 0.2489], ["Mn", "1a", 0, 0, 0], ["Rh", "1c", 0.5, 0.5, 0.5], ["Rh", "1d", 0, 0, 0.5], ["Rh", "2g", 0, 0.5, 0.8715], ["As", "1b", 0.5, 0.5, 0], ["As", "2g", 0, 0.5, 0.6333]], "relaxed_in": "r²SCAN", "starting_structure": "a calculated one from the Alexandria database"}, "ground_state": {"method": "r²SCAN", "program": "dft", "energy_above_hull_meV_per_atom": 24, "magnetic_order": "antiferromagnetic"}, "notes_on_the_results": {"notes": ["With 2% less and more volume (steps of 0.02 in ln V), and the shape and atoms relaxed, in the same magnetic order, the pressure changes by +2.50 and −2.27 GPa, which is a bulk modulus of 119 GPa. Each 1% of volume changes a by 0.36% and c by 0.28%.", "The integral of the spin density's size, which is 0.49 μB per atom, changes by −0.85% when squeezed and by +0.81% when stretched, so d ln m/d ln V is 0.42."]}, "run_times": {"this_property": ["r²SCAN relaxation in a fixed cell, 5 runs (20 atoms, 243 k-points, spin-polarised): from 74 s (2 steps) to 2.3 min (4 steps) on 16 vCPUs (Intel Xeon), summing to 8.4 min."]}}